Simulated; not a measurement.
{"formula": "NaHoGeO4", "space_group": "Pnma", "property": "effective masses", "method": {"name": "r²SCAN without spin–orbit coupling or phonons, as the bare bands' conductivity masses, averaged over each edge's carriers at 300 K", "program": "Our DFT code and BoltzTraP2 26.3.1"}, "notes": ["A carrier's mass is the harmonic mean over directions.", "The distance to the next band is the least at one k-point, among the states within 0.1 eV of the edge.", "Real 4f levels, which are left out, can lie within the gap, and then take the place of a band edge.", "Values are capped at 50 mₑ. A heavier mass is only rough, and the interpolation's noise can make it far too light.", "Coordinates of k are in the reciprocal axes of the conventional cell.", "The remaining notes are on the crystal's structure and ground state.", "Ho is calculated as trivalent, with its 4f electrons held in the core, so their moment and levels are left out. Its PAW file is pslibrary's, regenerated with an added f projector that was set by agreement with VASP.", "The gap in r²SCAN is usually too narrow, but the 4f levels that are left out, above all Pr's and Tb's, can really lie inside a wide gap, and make the real one narrower still."], "caution": "Some of these results are doubtful; see the notes after them.", "values": {"electron_mass_mₑ": 0.44, "electron_masses_by_direction_mₑ": {"along a": 0.42, "along c": 0.45, "along b": 0.46}, "electron_density_of_states_mass_mₑ": 0.44, "effective_density_of_conduction_states_at_300_K_per_cm3": 7.3e+18, "conduction_bottom_at": "Γ", "distance_to_the_next_conduction_band_eV": 1.19, "hole_mass_mₑ": 3.3, "hole_masses_by_direction_mₑ": {"along b": 1.5, "along c": 4.8, "along a": "over 50"}, "hole_density_of_states_mass_mₑ": 6.7, "effective_density_of_valence_states_at_300_K_per_cm3": 4.3e+20, "valence_top_at": "zone-boundary point k = (0.5, 0, 0.5)", "distance_to_the_next_valence_band_eV": 0.0}, "structure": {"cell": {"a": 11.363, "b": 6.406, "c": 5.252}, "sites": [["Na", "4a", 0, 0, 0], ["Ho", "4c", 0.2229, 0.25, 0.4959], ["Ge", "4c", 0.403, 0.25, 0.0552], ["O", "4c", 0.046, 0.25, 0.3247], ["O", "4c", 0.3897, 0.25, 0.7276], ["O", "8d", 0.1738, 0.5416, 0.7089]], "relaxed_in": "r²SCAN", "starting_structure": "a measured one from the Crystallography Open Database"}, "ground_state": {"method": "r²SCAN", "program": "our DFT code", "energy_above_hull_meV_per_atom": 0, "magnetic_order_without_4f_moments": "none"}, "notes_on_the_results": {"notes": ["Holes, whose edge lies at the zone-boundary point k = (0.5, 0, 0.5): 1.46 mₑ along b, 4.82 along c and 110 along a, with a harmonic mean of 3.33. Their density-of-states mass, with all bands and valleys, is 6.69 mₑ. Two bands meet at the edge."], "on_the_method": {"known_error": "We have no test on bands as narrow as its holes', whose masses depend strongly on the functional, and whose real carriers often hop as small polarons."}}, "run_times": {"this_property": ["Our DFT code, r²SCAN single point with band energies, 6 runs (28 atoms, 24 k-points): from 11 s (bands at 36 k-points) to 35 s (bands at 320 k-points) on 16 vCPUs (AMD EPYC), summing to 2.3 min.", "BoltzTraP2, band interpolation and Boltzmann transport (28 atoms, 9 bands, 435 irreducible k-points): 10 s on 4 vCPUs (AMD EPYC).", "Together these used 37 vCPU-minutes."]}}